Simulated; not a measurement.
{"formula": "Rb2CeSc2S6", "space_group": "C2/m", "property": "orbital make-up of the electronic states", "method": {"name": "r²SCAN+rVV10, with Löwdin's projections of the states", "program": "our DFT code", "known_error": "In our tests on 61 crystals, our DFT code and VASP agreed within 0.05 eV on a centre and 1 point on a share nine times in ten, but another choice of orbitals often changes a share by 10 to 60% of itself, and typically moves a centre by 0.1 eV, or by 0.3 for an early metal's d and 0.7 for a metal's p."}, "notes": ["Our DFT code projects the states on free atoms' orbitals, made orthogonal by Löwdin's method, and our own script averages over energy, so counts and shares are approximate.", "A shell's centre is the mean energy of the middle 80% of its filled states, over all its element's atoms, and its marks are the means around their 10% and 90% points. Its count includes its share of the bonds, so a formally empty shell has one too.", "Energies are from the valence-band top, and states are counted down to −12 eV, or −17 for Rb 4p, Ce 5d, Sc 3d and S 3p. A shell may have gaps between its marks, so its centre is a mean and needn't be a level. Weight in a distant band can pull a mark far out, and the centre too.", "The shares of the highest filled and the lowest empty state are means over any states that are degenerate with them. Those within 0.3 eV can differ, since a flatter band nearby can outweigh that state.", "The rest of the states lies in shells that aren't named, such as most elements' outer s, or in no orbital, as between the atoms. Most metals' empty p shells aren't projected on, so their neighbours' counts and shares take in part of that weight.", "The d shells of Ce and Sc are wide enough to take in part of the neighbours' states, so their weight in the filled states can be too high.", "These states are calculated without spin–orbit coupling, which would split Ce 4f and Rb 4p.", "The remaining notes are on the crystal's structure and ground state.", "r²SCAN leaves the 4f electron of trivalent Ce at the Fermi level, which can make an insulator a metal. A partly filled 4f shell has several states in r²SCAN, and a calculation can end in one that is up to 0.1 eV per atom above the lowest.", "The gap in r²SCAN+rVV10 is typically 20 to 30% too narrow, by our tests."], "caution": "The crystal's structure or ground state is in some doubt; see the notes after the results.", "structure": {"cell": {"a": 6.66, "b": 11.619, "c": 8.043, "beta": 105.92}, "sites": [["Rb", "4g", 0, 0.1653, 0], ["Ce", "2c", 0, 0, 0.5], ["Sc", "4h", 0, 0.3332, 0.5], ["S", "4i", 0.2857, 0, 0.3156], ["S", "8j", 0.2328, 0.173, 0.6835]], "relaxed_in": "r²SCAN+rVV10", "starting_structure": "a calculated one from the Alexandria database"}, "values": {"filled_shells": {"Rb 4p": {"electrons_per_atom": 6.0, "centre_eV": -10.05, "lower_mark_eV": -10.7, "upper_mark_eV": -9.8}, "Ce 5d": {"electrons_per_atom": 2.2, "centre_eV": null, "lower_mark_eV": null, "upper_mark_eV": -1.1}, "Ce 4f": {"electrons_per_atom": 1.0, "centre_eV": -0.61, "lower_mark_eV": -1.8, "upper_mark_eV": -0.2}, "Sc 3d": {"electrons_per_atom": 1.6, "centre_eV": null, "lower_mark_eV": null, "upper_mark_eV": -0.9}, "S 3p": {"electrons_per_atom": 4.8, "centre_eV": -1.45, "lower_mark_eV": -2.6, "upper_mark_eV": -0.4}}, "shares_within_0.3_eV_of_the_valence_band_top_percent": {"S 3p": 85, "Ce 4f": 11, "Sc 3d": 1, "Ce 5d": 1, "the rest": 3}, "shares_within_0.3_eV_of_the_conduction_band_bottom_percent": {"Ce 4f": 95, "S 3p": 2, "Sc 3d": 2, "the rest": 1}, "shares_of_the_highest_filled_state_percent": {"S 3p": 78, "Ce 4f": 20, "the rest": 1}, "shares_of_the_lowest_empty_state_percent": {"Ce 4f": 98, "Sc 3d": 1}}, "ground_state": {"method": "r²SCAN+rVV10", "program": "our DFT code", "energy_above_hull_meV_per_atom": 19, "magnetic_order": "none"}, "notes_on_the_results": {"notes": ["Part of Ce 5d lies far down, among the s bands, which pull its lower mark down to −11.4 eV, and can pull its centre too, which comes out at −3.30 eV, so neither is given as a value.", "Part of Sc 3d lies far down, among the s bands, which pull its lower mark down to −8.1 eV, and can pull its centre too, which comes out at −1.98 eV, so neither is given as a value.", "The highest energy at which Rb 4p holds most of the states is −9.68 eV, and the next band begins 6.40 eV above that.", "The remaining notes are on the crystal's structure and ground state.", "Its Ce comes out tetravalent, with no moment, which is doubtful in a compound without N, O, F or Cl: in our tests Ce was trivalent in all 30 such compounds that had a gap and a measured structure, though most of their formulas ask for that. So the real crystal, if it exists, may have moments on Ce, and then a narrower gap or none, whatever the method's usual error."]}, "run_times": {"this_property": ["Our DFT code, r²SCAN+rVV10 single point with density of states (11 atoms, 100 k-points, 700-point k-mesh for the density of states): 46 s on 16 vCPUs (Intel Xeon)."]}}